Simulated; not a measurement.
{"formula": "SmCo2P2", "space_group": "I4/mmm", "property": "electric field gradients and quadrupole couplings", "method": {"name": "r²SCAN", "program": "our DFT code", "known_error": "In our tests on 74 crystals, none a known magnet or with a U, 83 quadrupole couplings lay typically 10% from the measured ones, but small ones can be far off, and in four salts with nearly degenerate d orbitals Fe's Mössbauer splittings were mostly 1.6 to 3 times too large."}, "notes": ["The gradients are for atoms at rest. Vzz is the tensor's principal value of largest size. A coupling is the size of eQVzz/h, for the isotope's tabulated quadrupole moment Q (Stone, IAEA, INDC(NDS)-0833, 2021).", "The gradients are those of the magnetic state, whose order, uneven filling of the orbitals or slight distortion can give a site a gradient or an asymmetry that the structure's symmetry forbids. Where it makes a site's atoms differ, the largest is given. An NQR line leaves out the hyperfine field of that order, which would split it.", "In our tests on five metals of lanthanides with 4f in the core, each relaxed in both codes, our DFT code's and VASP's gradients at atoms other than the lanthanide and Pt differed by up to a quarter, and small ones and their asymmetries by more.", "Any hyperfine field from the 4f moments of Sm is left out.", "The remaining notes are on the crystal's structure and ground state.", "Sm is calculated as trivalent, with its 4f electrons held in the core, so their moment and levels are left out. Its PAW file is pslibrary's, regenerated with an added f projector that was set by agreement with VASP.", "r²SCAN can give a metal moments that are too large, or that the real one lacks, and can choose the wrong order."], "caution": "Some of these results are doubtful; see the notes after them.", "structure": {"cell": {"a": 3.876, "c": 9.484}, "sites": [["Sm", "2a", 0, 0, 0], ["Co", "4d", 0, 0.5, 0.25], ["P", "4e", 0, 0, 0.367]], "relaxed_in": "r²SCAN", "starting_structure": "a calculated one from the Materials Project"}, "values": {"sites": {"Sm": {"Vzz_1e21_V_per_m2": null}, "Co": {"Vzz_1e21_V_per_m2": -2.38, "asymmetry": 0.0, "Vzz_axis": "along c", "isotope": "59Co", "quadrupole_coupling_size_MHz": 24.2, "highest_NQR_line_MHz": 5.19}, "P": {"Vzz_1e21_V_per_m2": 6.21, "asymmetry": 0.0}}}, "ground_state": {"method": "r²SCAN", "program": "our DFT code", "energy_above_hull_meV_per_atom": 0, "magnetic_order_without_4f_moments": "antiferromagnetic", "kind_of_order_is_decided_in_this_method": false}, "notes_on_the_results": {"notes": ["In 10²¹ V/m², Vzz comes out as −3.19 (asymmetry 0.00) at Sm. That isn't given as a value, since the 4f electrons are frozen as a round shell, which leaves out their own gradient.", "By Löwdin's projections, Co's d orbitals hold 8.00 electrons, and dxy + dx²−y² − (dxz + dyz)/2 − dz² is −0.14, with z along the axis of Vzz. These counts move charge from anions to cations, so they compare only between sites with like neighbours, and to about 0.03 electron. A positive imbalance makes Vzz more positive, but uneven p orbitals, which aren't counted, often outweigh it.", "At P, a coarser mesh of k-points may change the gradient by up to a quarter, or by 0.04 × 10²¹ V/m² where it is small.", "The remaining notes are on the crystal's structure and ground state.", "Learned potentials relaxed some other structures of this formula and put them higher, and DFT didn't calculate them, so one may still be lower.", "The magnetic order is undecided, since the lowest states are too close to rank with confidence."]}, "run_times": {"this_property": ["Our DFT code, r²SCAN single point with electric field gradients, 2 runs (10 atoms, spin-polarised): 17 s (1,280 k-points) and 28 s (2,700 k-points) on 16 vCPUs (AMD EPYC).", "Our DFT code, r²SCAN single point (10 atoms, 600 k-points, spin-polarised): 45 s on 4 vCPUs (Intel Xeon).", "Together these used 15 vCPU-minutes."]}}